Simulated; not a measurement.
{"formula": "HgCdS2", "space_group": "Pmn2_1", "property": "self-trapping of a carrier as a small polaron", "of": {"carrier": "electron"}, "method": {"name": "r²SCAN+rVV10 supercell at one k-point, searched from several distortions in PBEsol, with the carrier's self-interaction avoided by taking its energy from an orbital of the distorted, neutral cell and its forces from a run with a twentieth of it", "program": "VASP 6.6.1, with our DFT code for the permittivities", "known_error": "In 34 cases in oxides and halides, of which only three were free holes, it agreed with measurement on whether a carrier traps itself."}, "notes": ["A starting distortion around a single atom was calculated for Hg, and for no other element.", "The values leave out spin–orbit coupling.", "The remaining notes are on the crystal's structure and ground state.", "Without spin–orbit coupling, a narrow gap in r²SCAN+rVV10 of a compound of Sb, Te, Hg or Tl can be too wide as well as too narrow."], "values": {"trapping_energy_eV": 0.0}, "structure": {"cell": {"a": 4.162, "b": 7.18, "c": 6.78}, "sites": [["Hg", "2a", 0, 0.0849, 0], ["Cd", "2a", 0, 0.4174, 0.4981], ["S", "2a", 0, 0.0846, 0.6222], ["S", "2a", 0, 0.4207, 0.1242]], "relaxed_in": "r²SCAN+rVV10", "starting_structure": "a calculated one from the Alexandria database"}, "ground_state": {"method": "r²SCAN+rVV10", "program": "our DFT code", "energy_above_hull_meV_per_atom": 25, "magnetic_order": "none"}, "notes_on_the_results": {"notes": ["The supercell has 48 atoms, and its images lie 9.9 Å apart. In that cell, at one mean-value k-point, away from Γ, VASP relaxed two starting distortions with PBEsol, in which none bound the electron, and then the likeliest of them with r²SCAN+rVV10. In r²SCAN+rVV10, at that k-point, the undistorted cell's lowest empty orbital is 56% on S, 33% on Hg and 11% on Cd, counting only what lies within spheres about the atoms, which would miss much of it if it is s-like.", "No self-trapped electron was found. From the likeliest starting structure it spread too far to count as localised in both functionals, even when the forces that it exerts on the atoms were artificially increased. So the trapping energy is given as 0. A large polaron, wider than the cell, isn't ruled out."]}, "run_times": {"this_property": ["Our DFT code, r²SCAN single point, 2 runs (8 atoms): 9 s (54 k-points) and 19 s (180 k-points) on 4 vCPUs (AMD EPYC).", "Our DFT code, r²SCAN single point with band energies (8 atoms, 128 k-points, bands at 142 k-points): 17 s on 16 vCPUs (AMD EPYC).", "Our DFT code, r²SCAN single point with band energies (8 atoms, 128 k-points, bands at 4 k-points): 17 s on 4 vCPUs (AMD EPYC).", "Our DFT code, r²SCAN DFPT Γ-point phonons, permittivity and Born charges with their ground state (8 atoms, 180 k-points, further k-points of its own for the field's response): 65 s on 16 vCPUs (AMD EPYC).", "pydefect, finite-size charge corrections: 2 s on 4 vCPUs (AMD EPYC)."]}}